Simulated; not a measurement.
{"formula": "RbCuUS4", "space_group": "P-1", "property": "effective masses", "method": {"name": "r²SCAN without spin–orbit coupling or phonons, as the bare bands' conductivity masses, averaged over each edge's carriers at 300 K", "program": "The DFT code and BoltzTraP2 26.3.1"}, "notes": ["A carrier's mass is the harmonic mean over directions.", "The distance to the next band is the least at one k-point, among the states within 0.1 eV of the edge.", "A density-of-states mass is that of one band with both spins which would hold as many carriers.", "The moments are held in their order, which a real crystal may have lost at 300 K. Another order, even of nearly the same energy, can halve or double a heavy mass.", "Values are capped at 50 mₑ. A heavier mass is only rough, and the interpolation's noise can make it far too light.", "In reality an actinide's 5f bands are much changed by spin–orbit coupling and by correlation, which are left out, so the figures for any edge that is made of them are only a rough guide.", "Coordinates of k are in the reciprocal axes of the conventional cell.", "The remaining notes are on the crystal's structure and ground state.", "A partly filled 5f shell has several states in r²SCAN, and a calculation can end in one that is up to 0.1 eV per atom above the lowest, with another gap and another ranking of the magnetic orders. An order of the 5f electrons can distort a crystal far more here than it really does: in our tests it strained a cubic one by 3.5%.", "The ground state's moments on uranium are the spins alone, without the orbital moments that spin–orbit coupling brings. The real moments on uranium, and their order, may be quite different, or they may vanish.", "r²SCAN puts the filled 5f levels of uranium too high and the empty ones too low, so the real gap may be much wider than r²SCAN's.", "With spin–orbit coupling a gap in r²SCAN is usually too narrow, so it needn't be nearer the real one than the gap without.", "r²SCAN can choose the wrong magnetic order, or give one to a crystal that really has none."], "caution": "Some of these results are doubtful; see the notes after them.", "values": {"electron_mass_mₑ": 7.8, "electron_masses_by_direction_mₑ": {"at 9° from the normal to the ab plane": 3.9, "at 9° from a": 8.1, "normal to the ac plane": "over 50"}, "electron_density_of_states_mass_mₑ": 7.3, "effective_density_of_conduction_states_at_300_K_per_cm3": 5e+20, "conduction_bottom_at": "zone-boundary point k = (0.5, 0, 0.5)", "distance_to_the_next_conduction_band_of_its_spin_eV": 0.03, "distance_to_the_conduction_bottom_of_the_other_spin_eV": 0.01, "hole_mass_mₑ": 8.3, "hole_masses_by_direction_mₑ": {"at 5° from c": 4.5, "at 11° from a": 8.6, "at 11° from the normal to the ac plane": 40}, "hole_density_of_states_mass_mₑ": 7.9, "effective_density_of_valence_states_at_300_K_per_cm3": 5.6e+20, "valence_top_at": "zone-boundary point k = (0.5, 0.5, 0)", "distance_to_the_next_valence_band_of_its_spin_eV": 0.0, "distance_to_the_valence_top_of_the_other_spin_eV": 0.01}, "structure": {"cell": {"a": 6.696, "b": 9.184, "c": 11.836, "alpha": 89.83, "beta": 83.75, "gamma": 70.53}, "sites": [["Rb", "2i", 0.2299, 0.0557, 0.1313], ["Rb", "2i", 0.2543, 0.0408, 0.612], ["Cu", "2i", 0.1977, 0.3605, 0.3702], ["Cu", "2i", 0.3044, 0.3167, 0.8846], ["U", "2i", 0.188, 0.5774, 0.125], ["U", "2i", 0.2957, 0.534, 0.6607], ["S", "2i", 0.0042, 0.4011, 0.6618], ["S", "2i", 0.0075, 0.7864, 0.6185], ["S", "2i", 0.0957, 0.5711, 0.8858], ["S", "2i", 0.1024, 0.162, 0.882], ["S", "2i", 0.4145, 0.7089, 0.2462], ["S", "2i", 0.4591, 0.3336, 0.4764], ["S", "2i", 0.4767, 0.3106, 0.2104], ["S", "2i", 0.4791, 0.6977, 0.9737]], "relaxed_in": "r²SCAN", "starting_structure": "a calculated one from the Alexandria database"}, "ground_state": {"method": "r²SCAN", "program": "dft", "energy_above_hull_meV_per_atom": 45, "magnetic_order": "ferrimagnetic", "kind_of_order_is_decided_in_this_method": false}, "notes_on_the_results": {"notes": ["Electrons, whose edge lies at the zone-boundary point k = (0.5, 0, 0.5): 3.87 mₑ at 9° from the normal to the ab plane, 8.08 at 9° from a and 510 normal to the ac plane, with a harmonic mean of 7.80. Their density-of-states mass, that of one band with both spins which would hold as many carriers as all their valleys do, is 7.34 mₑ. At the edge's own wavevector, the next band of its spin lies 0.18 eV higher. Among the states within 0.1 eV of the edge, that vertical distance falls to about 0.03 eV. The other spin's edge lies about 0.01 eV higher.", "The gap of these bands, 0.61 eV, is well under HSE06's, 1.44, so their edges may be other states than the real ones, or have other shapes.", "The remaining notes are on the crystal's structure and ground state.", "The crystal's relaxation began in space group P2_1/m with 14 atoms in the primitive cell, and didn't keep that symmetry.", "Its opposed U moments are equal, as in an antiferromagnet, and it counts as ferrimagnetic only because no symmetry relates their sites.", "Against the structure on which the magnetic orders were first compared, the lowest one's relaxation strains the crystal by up to 6.1% and shifts atoms by up to 0.55 Å.", "Relaxed from the crystal's structure, a start with parallel spins ends as low or lower, so the magnetic order is in doubt.", "The ground state's band edges weren't searched for again with spin–orbit coupling, so its gap with that may be too wide."], "on_the_method": {"known_error": "We have no test on magnets or on bands as narrow as its electrons' and holes', whose masses depend strongly on the functional, and whose real carriers often hop as small polarons."}}, "run_times": {"this_property": ["r²SCAN single point with band energies, 7 runs (28 atoms, 72 k-points, spin-polarised): from 78 s to 5.6 min (both of those: bands at 160 k-points) on 16 vCPUs, summing to 23 min.", "BoltzTraP2, band interpolation and Boltzmann transport (28 atoms, 26 bands, 556 irreducible k-points): 7 s on 4 vCPUs (AMD EPYC).", "Together these used 6.0 vCPU-hours."]}}